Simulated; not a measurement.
{"formula": "MgMnO4", "space_group": "C222_1", "property": "magnetic ground state among collinear orders", "method": {"name": "r²SCAN+U (U = 1.7 eV on Mn)", "program": "dft", "known_error": "On oxides and halides with a U in our tests, it told rightly whether a magnet has a net moment or is an antiferromagnet in 158 of 184, missed measured ordered moments by 0.3 μB on average, and gave an order to 10 of 11 that really have none. Its competing phases and elements may have used one too. Put on one zero, their energies agreed within 0.13 meV per atom in nine of ten, but about one magnetic run in fifty ended in another state."}, "notes": ["The moments are spins alone, and a site's is that within a sphere whose radius is about 0.4 of its atom's shortest bond.", "A label such as O1 counts that element's sites, in the structure's order.", "The polarisation is averaged over about 0.1 eV.", "With a U, an order of the d orbitals can distort a crystal far more than it really does."], "caution": "Some of these results are doubtful; see the notes after them.", "structure": {"cell": {"a": 5.45, "b": 8.261, "c": 6.351}, "sites": [["Mg", "4a", 0.0038, 0, 0], ["Mn", "4b", 0, 0.36, 0.25], ["O", "8c", 0.0004, 0.2482, 0.4577], ["O", "8c", 0.2466, 0.0255, 0.7481]], "relaxed_in": "r²SCAN+U (U = 1.7 eV on Mn)", "starting_structure": "a calculated one, made by putting other elements into a structure from the Materials Project or the Crystallography Open Database and relaxing it with the learned potential PET-OMat"}, "values": {"magnetic_order": "ferromagnetic", "kind_of_order_is_decided_in_this_method": true, "net_moment_μB_per_formula_unit": 1.0, "magnetisation_T": 0.16, "site_moments_μB": {"Mn": 0.96, "O1": -0.06}, "spin_polarisation_at_fermi_level_percent": 100, "whole_band_gap_of_the_insulating_spin_eV": 2.69, "list_of_orders": [{"order": "parallel spins", "energy_meV_per_magnetic_atom": 0}, {"order": "spins opposed in 1/4 of the Mn–Mn pairs at 3.93 Å, 1/4 at 4.56 Å and half at 4.95 Å", "energy_meV_per_magnetic_atom": 13.9}, {"order": "spins opposed in half of the Mn–Mn pairs at 3.93 Å, half at 4.56 Å and none at 4.95 Å", "energy_meV_per_magnetic_atom": 18.4}, {"order": "spins opposed in none of the Mn–Mn pairs at 3.93 Å, half at 4.56 Å and half at 4.95 Å", "energy_meV_per_magnetic_atom": 21}, {"order": "spins opposed in all of the Mn–Mn pairs at 3.93 Å, none at 4.56 Å and all at 4.95 Å", "energy_meV_per_magnetic_atom": 25}]}, "ground_state": {"method": "r²SCAN+U", "program": "dft", "energy_above_hull_meV_per_atom": 256}, "notes_on_the_results": {"notes": ["By their coarse meshes of k-points, the list's energies can be several meV off.", "The crystal's structure is within 0.1 Å of space group Cmcm.", "The crystal's relaxation began in space group Cmcm with 12 atoms in the primitive cell, and didn't keep that symmetry.", "This is the lowest state found from 16 collinear starts. The list's distances and energies, per Mn, are from rougher runs with fewer k-points, on the structure relaxed from parallel spins. With the two compared states relaxed and with the full k-points, the best other state of short period (spins opposed in half of the pairs at 3.93 Å, half at 4.56 Å and half at 4.95 Å) lies 14.9 meV per Mn higher. An order that turns over less often, as with two layers up and two down, lies closer to parallel spins, at +12.6 meV per Mn with the full k-points, but isn't counted as the best other state. The gap depends on the magnetic order: on the k-points of the final runs in r²SCAN+U, an order with opposed spins at +14.9 meV per Mn has a gap of about 0.4 eV, where the given order has none. The list leaves out further states, from +25 up.", "The electrons with a U may settle in several states, and this is the lowest that a search found in this cell. The orbitals with a U have less symmetry than the starting structure, and the atoms were free to follow.", "It is a half-metal, with its gap in the minority spin.", "The crystal comes out as a metal with its U, which suits insulators: a U favours moments, and an order of charges or orbitals that would open a gap can be missed."]}}